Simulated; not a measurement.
{"property": "capture of carriers at a defect's level", "host": "wurtzite GaN", "formula": "GaN", "space_group": "P6_3mc", "defect": "S on a site of N next to an interstitial N", "symbol": "S_N–N_i", "level": "(+1/0)", "series": ["Capture at the levels of S_N–N_i in wurtzite GaN", "Capture at the (+1/0) level of S_N in wurtzite GaN, alone and with a neighbouring defect", "Capture at the (+1/0) level of N_i in wurtzite GaN, alone and with a neighbouring defect"], "method": "Every value is calculated by DFT, and not measured, in our plane-wave PAW DFT code. Each is under its method's name: the screened hybrid HSE06; DD-r²SCAN, which is r²SCAN with a share of 1/ε∞ = 0.184 of unscreened exact exchange; the middle-range hybrid HISS; or plain r²SCAN, whose gap is too narrow. The cell has 156 sites, on r²SCAN's lattice, with one mean-value k-point and smooth cutoffs centred on 480 eV (HSE06 and HISS) and 510 eV (DD-r²SCAN and r²SCAN). Each charge's start came from a search of many sites, shapes and spins in r²SCAN and HSE06, on an earlier build, or from further HSE06 relaxations that bettered it. HSE06 relaxed those starts. To find two states that a downhill path joins, one charge's structure is then given the other charge and relaxed. Each method relaxed both states at those spins, and followed each along the line through the minima, with closed shells kept unpolarised. Lower electronic states were searched for at both minima's structures, and not at the other points. The points take a looser SCF tolerance than the default, which moved a test's energy by under 0.2 meV. Where the carrier leaves its orbital on the defect, the difference of the two curves is extended as a straight line. Levels have Kumagai and Oba's correction (Phys. Rev. B 89, 195205), and count from that method's own band edges. The ions beyond the cell are added, as a second vibration that a point charge displaces, to the relaxation energies, Huang–Rhys factors, light, barriers and cross-sections. Cross-sections follow Alkauskas, Yan and Van de Walle (Phys. Rev. B 90, 075202), on each method's anharmonic curves. All take HSE06's electron–phonon coupling with the bands within 26 meV of the edge, uncorrected for the cell's charge, and a point charge's Sommerfeld factor at HSE06's harmonic mean mass. That analysis is by our own code. There is no spin–orbit coupling, dispersion term, vibrational entropy or narrowing of the gap by vibrations.", "lab_check": {"result": "This kind missed most of the marks that were set before it was compared with measurements. Only its levels passed. The figures are HSE06's, mostly for Si, Ge and GaN, and no gate oxide or silicon nitride was checked.", "levels": "Passed in HSE06 and DD-r²SCAN, and missed in the other two. 55 of 57 were found, and missed by 0.13 eV on average (10% of the gap), and by up to 0.67. DD-r²SCAN's missed by 0.13, HISS's by 0.18 and r²SCAN's by 0.28. Differences within a host missed by 0.14 eV, which is 90% of their mean size, though those over 0.2 eV had the right sign in 93% of pairs. The only three in oxides (Ga₂O₃ and ZnO) were all about 0.4 eV too shallow (34 to 71% of their depth). HSE06's gaps of GaN and AlN are 8% too narrow, and the other hybrids' 5 to 16% too wide. Oxides' gaps may be further off.", "relaxation_energies": "Missed. 20 were too large by 0.17 eV on average (53% of the measured mean), as an offset and not a factor, and the other hybrids' were larger still. In GaN about 0.07 eV of that comes from how the measured ones are defined. Changes within a host were good to 28%, and those over 0.1 eV had the right sign in 96% of pairs. Ten phonon energies were 37% too low, largely as they leave out the ions beyond the cell.", "light": "Missed. All 16 energies were too low, by 0.45 eV on average (17%; DD-r²SCAN's missed by 12% and HISS's by 11%) and by up to 1.3 in ZnO, though changes over 0.2 eV within a host all had the right sign. Ten widths in GaN were within 11% on average, but their order was unreliable.", "cross_sections": "Missed badly. 30 of 44 got a value. The 16 that release under three times their relaxation energy were off by a median factor of 10, and by up to 10⁵. The other 14 were off by a median factor of about 6,000, and by up to 10¹⁰ or more, nearly all too low, as were all 7 at attractive centres.", "barriers": "Missed. The cross-sections' own had a value for only 11, which missed by 0.02 eV on average, or as much as their size. Of the 16 classical barriers on the curves, 8 were under 0.1 eV, and the rest were 0.12 to 2.3 eV. So a high barrier or a small cross-section here doesn't show that the real capture is slow."}, "known_error": "A random sample, of 69 levels of 25 defects, was repeated in HSE06 in a cell about twice as large, at one k-point. In gaps over 2 eV the levels moved by 0.3% of the gap on average, the relaxation energies by 1.5% of their mean and the barriers by 5% of theirs. In narrower gaps those were 1.3%, 7% and 27%, the last mostly in a few cases. Cross-sections typically moved under twofold, but at worst by over 10⁵ (in Ge). By the later, fuller set of those repeats, about one in nine distances between the minima, and one in seven Huang–Rhys factors, moved by 10% or more. Searching 26 crossings in all coordinates changed their barriers by about 20% of their mean, and lowered 5 by over 0.1 eV. In a small cell, VASP's HSE06 repeated 172 sums of the two relaxation energies to 0.3% of their mean in the wider gaps, and to 0.5% in the narrower. In one more it ended in another electronic state, and was 55% higher. A barrier that rests on an extended curve is rough. Searching 61 defects again, with three times the random moves, found a lower state at 7 of their 183 stable charges (4%).", "definitions": "Q is the mass-weighted distance along the straight line from the higher charge's minimum (x = 0) to the lower's (x = 1). A charge's relaxation energy is its energy at the other's structure above its own minimum. Its phonon energy is from the cell's curvature along Q about that minimum, and its Huang–Rhys factor counts the phonons in its relaxation. A barrier on the curves is the least classical energy at which the two states meet, with the carrier at its band's edge. Tunnelling or a crossing off the line can make a real activation energy far lower, and a repulsive centre's field adds to it. Marcus's is (released − λ)²/4λ, for the mean relaxation energy λ, where the two are within twofold. A capture is inverted if it releases more than the final charge's relaxation energy. Light's energies are vertical ones, between the level and that band's edge. They're given where they lie in the gap and both charges keep the carrier on the defect, and don't show that it glows. A width is at half height, for a Gaussian. It takes one vibration along the line for all those in the cell, and so is narrower than they would give wherever soft and stiff ones both take part. A cross-section is for direct capture by many phonons alone, into one final structure, and is the coefficient over √(3kT/m), with the density-of-states mass. It leaves out capture through excited or hydrogen-like states, other vibrations, Auger capture and light, so a real one can be far larger. The carrier is taken to be in its band, though many oxides trap holes by themselves. A host's atom between the sites, with an empty site beside it, has sometimes just swung aside by about 1 Å, with its bonds whole. A small v is a vacancy.", "band_gap_eV": {"HSE06": 3.21, "DD-r²SCAN": 3.69, "HISS": 4.06, "r²SCAN": 2.36}, "level_above_valence_band_eV": {"HSE06": 2.15, "DD-r²SCAN": 2.42, "HISS": 2.54, "r²SCAN": 1.62}, "distance_between_the_minima_u½Å": {"HSE06": 1.27, "DD-r²SCAN": 1.26, "HISS": 1.28, "r²SCAN": 1.23}, "longest_move_of_an_atom_Å": {"HSE06": 0.07, "DD-r²SCAN": 0.07, "HISS": 0.07, "r²SCAN": 0.06}, "part_of_each_relaxation_energy_from_ions_beyond_the_cell_eV": 0.14, "states": [{"charge": 1, "net_spin_μB": 1, "structure_in_HSE06": "One S lies on a 4-fold site of N, with 4 Ga at 2.25 to 2.42 Å. One N lies 0.74 Å from a 4-fold site of N, with 1 N at 1.34 Å and 3 Ga at 1.94 to 2.05 Å. Those two atoms are 4.45 Å apart. Of the host's other atoms, these have drawn apart: N–Ga from 1.95 to 2.67 Å and N–Ga from 1.95 to 2.66 Å.", "relaxation_energy_eV": {"HSE06": 0.71, "DD-r²SCAN": 0.73, "HISS": 0.77, "r²SCAN": 0.65}, "phonon_energy_meV": {"HSE06": 55, "DD-r²SCAN": 56, "HISS": 57, "r²SCAN": 54}, "Huang_Rhys_factor": {"HSE06": 12.0, "DD-r²SCAN": 12.0, "HISS": 13.0, "r²SCAN": 11.0}}, {"charge": 0, "net_spin_μB": 0, "structure_in_HSE06": "One S lies on a 4-fold site of N, with 4 Ga at 2.24 to 2.47 Å. One N lies 0.78 Å from a 4-fold site of N, with 1 N at 1.43 Å and 3 Ga at 1.87 to 2.00 Å. Those two atoms are 4.44 Å apart. Of the host's other atoms, these have drawn apart: N–Ga from 1.95 to 2.65 Å and N–Ga from 1.95 to 2.65 Å.", "relaxation_energy_eV": {"HSE06": 0.73, "DD-r²SCAN": 0.74, "HISS": 0.79, "r²SCAN": 0.67}, "phonon_energy_meV": {"HSE06": 56, "DD-r²SCAN": 57, "HISS": 58, "r²SCAN": 55}, "Huang_Rhys_factor": {"HSE06": 12.0, "DD-r²SCAN": 12.0, "HISS": 13.0, "r²SCAN": 11.0}}], "electron_capture": {"reaction": "S_N–N_i(+1) + e⁻ → S_N–N_i(0)", "centre": "attractive", "energy_released_eV": {"HSE06": 1.06, "DD-r²SCAN": 1.27, "HISS": 1.52, "r²SCAN": 0.75}, "barrier_on_the_curves_eV": {"HSE06": 0.04, "r²SCAN": 0.0}, "Marcus's_barrier_eV": {"HSE06": 0.04, "DD-r²SCAN": 0.1, "HISS": 0.17, "r²SCAN": 0.0}, "emitted_light_eV": {"HSE06": 0.34, "DD-r²SCAN": 0.53, "HISS": 0.73, "r²SCAN": 0.07}, "its_width_at_0_K_eV": {"HISS": 0.52}, "absorbed_light_that_frees_the_carrier_eV": {"HSE06": 1.77, "DD-r²SCAN": 2.0, "HISS": 2.29, "r²SCAN": 1.4}, "doubts_on_the_cross_section": "The coupling along the line is very weak, as it is where symmetry forbids it, so other vibrations, or a band just past the edge, may carry the capture. With the coupling at S_N–N_i(+1) instead, HSE06 gives 2e-19 cm². An attractive centre often captures much faster through its hydrogen-like states.", "direct_multiphonon_cross_section_at_300_K_cm²": {"HSE06": 1.7e-17, "DD-r²SCAN": 5.4e-18, "HISS": 1.3e-18, "r²SCAN": 3.4e-17}, "its_range_among_the_hybrids_in_decades": 1.1, "in_HSE06": {"coupling_eV_per_u½Å": 0.0016, "coupling_taken_at": "S_N–N_i(0)", "Sommerfeld_factor_at_300_K": 7.4, "coefficient_at_300_K_cm³_per_s": 4.5e-10, "cross_section_cm²": {"150 K": 3.1e-17, "450 K": 1.3e-17}, "its_activation_energy_near_300_K_eV": -0.02}}, "hole_capture": {"reaction": "S_N–N_i(0) + h⁺ → S_N–N_i(+1)", "centre": "neutral", "energy_released_eV": {"HSE06": 2.15, "DD-r²SCAN": 2.42, "HISS": 2.54, "r²SCAN": 1.62}, "Marcus's_barrier_eV": {"HSE06": 0.71, "DD-r²SCAN": 0.96, "HISS": 1.0, "r²SCAN": 0.34}, "emitted_light_eV": {"HSE06": 1.44, "DD-r²SCAN": 1.69, "HISS": 1.77, "r²SCAN": 0.96}, "its_width_at_0_K_eV": {"HSE06": 0.49, "DD-r²SCAN": 0.5, "HISS": 0.51, "r²SCAN": 0.47}, "absorbed_light_that_frees_the_carrier_eV": {"HSE06": 2.88, "DD-r²SCAN": 3.16, "HISS": 3.33, "r²SCAN": 2.29}, "doubts_on_the_cross_section": "In HSE06 the capture releases over three times its relaxation energy, where one vibration gives far too little, and other routes usually take over.", "direct_multiphonon_cross_section_at_300_K_cm²": {"HSE06": 1e-21, "DD-r²SCAN": 1.9e-23, "HISS": 1.2e-23, "r²SCAN": 6e-19}, "its_range_among_the_hybrids_in_decades": 1.9, "in_HSE06": {"coupling_eV_per_u½Å": 0.012, "coupling_taken_at": "S_N–N_i(+1)", "Sommerfeld_factor_at_300_K": 1.0, "coefficient_at_300_K_cm³_per_s": 1e-14, "cross_section_cm²": {"150 K": 4.6e-22, "450 K": 4.2e-21}, "its_activation_energy_near_300_K_eV": 0.07}}, "agreement_between_methods": {"the_level_lies": {"in the gap's upper half": "HSE06, DD-r²SCAN, HISS and r²SCAN"}, "the_lower_barrier_on_the_curves_is": {"the electron's": "HSE06, DD-r²SCAN, HISS and r²SCAN"}, "the_electron's_capture_is": {"inverted": "HSE06, DD-r²SCAN, HISS and r²SCAN"}, "the_hole's_capture_is": {"inverted": "HSE06, DD-r²SCAN, HISS and r²SCAN"}, "range_of_λ_among_the_hybrids_as_percent_of_its_mean": 8}, "atoms_in_HSE06": {"orbital_that_takes_the_carrier": "By Löwdin's projections at x = 0.5 and one k-point, which can make like atoms differ, it has 57% on N2 (mostly p) and 16% on N1 (mostly p), and 2% on the half of the atoms that is furthest from the defect.", "bonds_and_near_distances_that_change_most_Å_from_+1_to_0": ["N2–N1 1.338 → 1.429", "Ga8–N2 1.905 → 1.816", "N2–Ga7 1.894 → 1.825", "Ga2–N1 1.938 → 1.870", "Ga1–N1 1.936 → 1.870", "Ga3–N1 2.049 → 2.002"], "columns": "atom | place at x = 0, in Å from the defect's middle | move to x = 1, in Å | moments at x = 0 and 1, in μB | Bader charges likewise", "nearest_atoms": ["N1 | 0.19 -0.10 -2.21 | 0.04 -0.03 0.00 | 0.20 0.00 | -1.05 -1.20", "S1 | -0.19 0.10 2.21 | 0.00 0.00 -0.01 | 0.00 0.00 | -1.06 -1.06", "N2 | -0.65 0.38 -3.14 | -0.02 0.02 -0.04 | 0.54 0.00 | -0.80 -1.15", "Ga1 | 1.71 1.09 -2.12 | -0.04 -0.03 -0.01 | 0.04 0.00 | 1.69 1.70", "Ga2 | -0.10 -2.02 -2.12 | 0.00 0.05 -0.01 | 0.04 0.00 | 1.69 1.70", "Ga3 | -0.16 0.10 -0.21 | 0.01 -0.01 -0.05 | 0.00 0.00 | 1.70 1.69", "Ga4 | -1.99 1.15 3.08 | 0.01 0.00 0.00 | 0.00 0.00 | 1.62 1.62", "Ga5 | 1.61 1.14 3.07 | -0.01 0.00 -0.01 | 0.00 0.00 | 1.63 1.62", "Ga6 | -0.19 -1.98 3.08 | 0.00 0.00 0.00 | 0.00 0.00 | 1.63 1.63", "Ga7 | -2.09 1.20 -2.24 | 0.05 -0.03 -0.04 | 0.02 0.00 | 1.69 1.69", "Ga8 | -0.24 0.14 -4.99 | -0.02 0.01 0.05 | 0.03 0.00 | 1.70 1.70"]}, "curves_in_HSE06": {"columns": "x | Q in u½Å | the cell's energy in eV above its own minimum, of S_N–N_i(+1) | of S_N–N_i(0). Brackets mark a point that the curve leaves out, as one charge's electrons are changing their state there or before it, and a dash one that wasn't obtained.", "points": ["-2.08 | -2.64 | 2.609 | (4.733)", "-1.54 | -1.95 | 1.406 | (3.493)", "-1.02 | -1.29 | 0.604 | 2.316", "-0.49 | -0.63 | 0.142 | 1.290", "0.00 | 0.00 | 0.000 | 0.583", "0.25 | 0.32 | 0.036 | 0.329", "0.50 | 0.63 | 0.143 | 0.147", "0.75 | 0.95 | 0.320 | 0.037", "1.00 | 1.27 | 0.568 | 0.000", "1.49 | 1.89 | 1.249 | 0.143", "1.99 | 2.53 | 2.240 | 0.605", "2.50 | 3.18 | 3.511 | 1.407", "3.03 | 3.85 | (4.926) | 2.609"]}, "host_crystal": {"primitive_cell_Å": ["3.1839 0.0000 0.0000", "-1.5920 2.7574 0.0000", "0.0000 0.0000 5.1846"], "supercell_matrix": [[3, -1, 1], [-2, -3, 2], [1, -2, -2]], "nearest_image_Å": 12.6, "means_over_directions_in_r²SCAN": {"optical_permittivity": 5.43, "static_permittivity": 9.95, "mean_longitudinal_optical_phonon_meV": 91}, "masses_of_one_band_and_valley_in_HSE06": {"electron": {"density_of_states": 0.2, "harmonic_mean": 0.2}, "hole": {"density_of_states": 1.4, "harmonic_mean": 0.51}}}, "notes_on_the_results": {"notes_with_values_in_HSE06_unless_they_name_another_method": ["At the charge +1 the two parts aren't bonded to each other, but lie on opposite sides of one Ga.", "At the charge 0 the two parts aren't bonded to each other, but lie on opposite sides of one Ga."]}, "run_times": ["HSE06 relaxation and search for lower electronic states in our DFT code, 3 runs (157 atoms): 19 to 25 s each on one H100.", "HSE06 in our DFT code: both charges' relaxations, the points of both curves, and the searches for lower electronic states (157 atoms): 167 s on one H100.", "HSE06 relaxation of the perfect supercell, and band edges in the primitive cell, in our DFT code (156 atoms): 19 s on one H200.", "HSE06 electron–phonon couplings with the band edges in our DFT code (157 atoms): 126 s on one H100.", "DD-r²SCAN in our DFT code: both charges' relaxations, the points of both curves, and the searches for lower electronic states (157 atoms): 208 s on one H100.", "DD-r²SCAN relaxation of the perfect supercell, and band edges in the primitive cell, in our DFT code (156 atoms): 17 s on one H200.", "HISS in our DFT code: both charges' relaxations, the points of both curves, and the searches for lower electronic states (157 atoms): 204 s on one H100.", "HISS relaxation of the perfect supercell, and band edges in the primitive cell, in our DFT code (156 atoms): 28 s on one H200.", "r²SCAN in our DFT code: both charges' relaxations, the points of both curves, and the searches for lower electronic states (157 atoms): 1,063 s on 32 vCPUs (AMD EPYC 9755).", "r²SCAN relaxation of the perfect supercell, and band edges in the primitive cell, in our DFT code (156 atoms): 12 s on one H200."]}